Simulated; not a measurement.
{"step": "WOF4* + BH2* → WOF3* + BH2F*", "face": "W(110)", "about": "Part of a network of reactions for the thermal atomic layer deposition of W on itself. The slab was cut from the crystal at rev-vdW-DF2's lattice (a = 3.172 Å), and is 6.7 Å thick, with its lowest 50% of atoms held. In rev-vdW-DF2's tests of this slab with Cl, CO and an adatom, a finer k-mesh than the energies' moved an energy of adsorption by up to 0.04 eV (2.1%), a wider cell (where the site was the same) by 0.010 eV (0.5%), and more held layers by 0.02 eV (0.8%), where the percentages are of those energies' mean size.", "method": "Plane-wave PAW DFT in our DFT code. rev-vdW-DF2 made the structures and vibrations, from starts that learned potentials proposed, and r²SCAN+rVV10, optB88-vdW and RPBE are single points on those structures. optB88-vdW is close kin to rev-vdW-DF2, so their agreement shows little, and RPBE has no dispersion, so it binds large fragments too weakly. A star marks what is adsorbed. Each fragment is alone in its cell on a clean face, where a film that grows is crowded and rough. Energies are electronic, with no zero-point energy unless they say so. The slab is W64, with its lowest 32 atoms held, in a cell of 1.14 nm² by 25 Å, with a dipole correction. Its k-mesh is 3×3 for structures and 3×3 for energies, which are extrapolated from a Gaussian smearing of 0.2 eV. Each energy had a search for lower electronic states. rev-vdW-DF2's also tested for a magnet, and the other methods have spin only where it found one. Wavenumbers are with the slab held still, so by the reduced mass the stretch of a bond to one of its atoms is too low, by up to about half where that atom is much the lighter. Reactants and products are each at their lowest found, and apart, from runs that aren't among those timed here. For a metal complex that any cycle doses, a whole silane, H2, O2, O3 and N2O, that is only among the forms in which it lands from the gas. Atoms count as bonded within 1.22 times the sum of their covalent radii plus 0.1 Å, and hollows of different stacking aren't told apart.", "search": "The learned potential PET-MAD began 18 scans and 40 guesses with the bonds half made, and refined the lowest, which it also tried at 24 other places. Another learned potential climbed from 32 copies of the lowest tops. DFT tried 3 of the lowest paths, and a lower one may exist. Moves between sites and conformers are taken to be faster than the step. One calculator jumped between all these structures, which is the likely cause of any warning on its trajectory's energy.", "known_errors": ["Against 15 barriers of small molecules on Ru, Rh, Ir and NiAl, derived from measurements (three are those of functionals that match molecular beams, one of them RPBE), the mean absolute error was 0.41 eV (46% of the mean size) in rev-vdW-DF2, 0.50 (55%) in r²SCAN+rVV10, 0.35 (39%) in optB88-vdW and 0.16 (18%) in RPBE. On average rev-vdW-DF2 put the 7 from the gas 0.56 eV (77%) too low, the 5 splittings on the surface 0.29 eV (31%) too low and the 3 recombinations 0.28 eV (22%) too high. In rev-vdW-DF2, 29 differences between them of over 0.2 eV (0.87 on average) were 58% off, and 86% had the right sign. So rev-vdW-DF2 missed our pass mark (0.2 eV and 25%, with differences under 50% off and 85% right in sign). RPBE met it. Trends between faces are barely tested. No measured case had a halogen, a precursor or a large ligand, or was on Mo or a silicide.", "In all 26 whole reactions that were checked against tabulated enthalpies (of metal halides, carbonyls and RuO₄), all four methods put the way from the gaseous precursor to the film too far uphill, by a mean 1.6 to 1.9 eV a molecule (47% to 57% of the mean size). Their spread doesn't show this error, and how it's shared among the steps is unknown.", "A random 162 steps were searched again on PET-MAD alone, about three times as hard and from another seed. In rev-vdW-DF2 its top was over 0.1 eV lower (about 14% of a typical barrier) in 24, and that much higher in 11. Only 10 of the lower ones were converged saddles that lead to the products, and those were at most 0.5 eV lower.", "As a test of the program alone, VASP made r²SCAN+rVV10 single points on the same structures for 1099 steps of smaller fragments without spin. Its barriers differed from our DFT code's by a mean 0.004 eV (0.6% of their mean size), and by at most 0.03."], "outcome": "The top is a saddle that was converged on DFT's forces, with a negative curvature along its mode. DFT relaxations from its two sides gave the structures before and after it. Those could stop at 0.05 eV/Å, so either may be a shelf and no true minimum.", "top_above_the_reactants_eV": {"rev-vdW-DF2": 0.77, "r²SCAN+rVV10": 0.89, "optB88-vdW": 0.76, "RPBE": 0.88, "range": "0.13 eV, 16% of their mean size (0.13 eV without RPBE)"}, "reaction_energy_eV": {"rev-vdW-DF2": -0.55, "r²SCAN+rVV10": -0.46, "optB88-vdW": -0.54, "RPBE": -0.69, "range": "0.23 eV, 41% of their mean size (0.09 eV without RPBE)", "signs": "agree"}, "rates": {"about": "By transition-state theory, at kT/h over the highest in free energy of the top and the two sides, with no tunnelling, diffusion or count of equivalent paths. Where two fragments meet, a constant is per site, and is to be multiplied by both coverages. The adsorbate's atoms vibrate harmonically on a rigid slab, with imaginary modes and those under 50 cm⁻¹ raised to that, which understates the entropy of what is loosely bound.", "°C": [200, 300, 400], "forward": {"rev-vdW-DF2_zero_point_change_to_the_top_eV": 0.02, "rev-vdW-DF2_prefactor_over_the_top_at_300_°C_per_s": "3.1e+12", "log10_rate_constant_per_s": {"rev-vdW-DF2": [4.1, 5.6, 6.6], "r²SCAN+rVV10": [2.8, 4.5, 5.7], "optB88-vdW": [4.2, 5.7, 6.7], "RPBE": [3.0, 4.6, 5.8], "range": [1.4, 1.2, 1.0], "range_without_RPBE": [1.4, 1.2, 1.0]}}, "backward": {"rev-vdW-DF2_zero_point_change_to_the_top_eV": -0.04, "rev-vdW-DF2_prefactor_over_the_top_at_300_°C_per_s": "2.9e+12", "log10_rate_constant_per_s": {"rev-vdW-DF2": [-1.2, 1.2, 2.9], "r²SCAN+rVV10": [-1.5, 1.0, 2.7], "optB88-vdW": [-1.0, 1.4, 3.1], "RPBE": [-3.8, -0.9, 1.1], "range": [2.8, 2.3, 2.0], "range_without_RPBE": [0.5, 0.4, 0.4]}}}, "in_rev-vdW-DF2": {"apart": {"WOF4*": "W to 4 W; F to 1 W (×3); O to 1 W", "BH2*": "B to 4 W; H to 1 W (×2)", "WOF3*": "W to 4 W; F to 1 W (×2); O to 1 W", "BH2F*": "B to 3 W; H to 1 W (×2)"}, "along_the_path": {"before": {"eV_against_the_top_on_the_structures_mesh": -0.86, "parting_W1–F3_Å": 2.19, "forming_F3–B7_Å": 4.06, "bonded": "W to 4 W; F to 1 W (×3); O to 1 W; B to 4 W; H to 1 W (×2)"}, "top": {"eV_against_the_top_on_the_structures_mesh": 0.0, "parting_W1–F3_Å": 2.35, "forming_F3–B7_Å": 1.96, "bonded": "W to 4 W; F to 1 W (×3); O to 1 W; B to 3 W; H to 1 W"}, "after": {"eV_against_the_top_on_the_structures_mesh": -0.65, "parting_W1–F3_Å": 3.53, "forming_F3–B7_Å": 1.34, "bonded": "W to 4 W; F to 1 W (×2); O to 1 W; B to 3 W; H to 1 W (×2)"}}, "at_the_top": {"bonds_to_the_slab_Å": {"W1–W(s)": [2.71, 2.72, 2.88, 3.15], "F2–W(s)": [2.23], "F3–W(s)": [2.16], "F4–W(s)": [2.22], "O6–W(s)": [2.05], "B7–W(s)": [2.19, 2.22, 2.55], "H9–W(s)": [2.06]}, "own_bonds_Å": {"W1–F2": 1.99, "W1–F3": 2.35, "W1–F4": 2.0, "W1–F5": 1.92, "W1–O6": 1.81, "B7–H8": 1.24, "B7–H9": 1.25}, "bader_charge_e": -1.89, "bader_charges_e": {"W1": 2.05, "F2": -0.67, "F3": -0.71, "F4": -0.67, "F5": -0.62, "O6": -0.96, "B7": 0.7, "H8": -0.51, "H9": -0.5}, "work_function_eV": {"clean": 5.02, "with_it": 5.66}, "d_band_centre_of_the_bonded_atoms_when_clean_eV": 0.0, "largest_move_of_a_slab_atom_Å": 0.16, "wavenumbers_cm-1": "297i 71 84 114 125 148 153 162 189 231 242 285 300 374 389 437 480 497 501 578 595 721 726 758 1040 2141 2317", "structure_Å": "W1 0.00 0.00 2.17; F2 1.02 1.71 2.25; F3 -1.78 1.53 2.24; F4 -1.38 -1.44 2.26; F5 -0.35 0.25 4.04; O6 1.46 -1.07 2.20; B7 -1.57 3.37 1.61; H8 -0.50 3.68 2.14; H9 -2.67 3.75 2.06; W(s) -1.14 -1.26 0.06; W(s) -1.94 1.35 0.10; W(s) 1.67 -1.21 0.16; W(s) 0.84 1.46 0.04; W(s) -2.96 3.99 0.04; W(s) -0.15 4.02 0.02"}}, "run_times": ["a search for a fragment's poses with the learned potential PET-MAD (70 atoms): 637 s on 16 vCPUs (AMD EPYC).", "a search for a step's saddles with the learned potential PET-MAD (73 atoms): 1,698 s on 16 vCPUs (Intel Xeon).", "rev-vdW-DF2 search for a saddle and its ends in our DFT code, with the learned potential PET-MAD choosing the steps (73 atoms): 7,519 s on 16 vCPUs (Intel Xeon).", "rev-vdW-DF2 relaxation of a slab in our DFT code (64 atoms): 78 s on 16 vCPUs (Intel Xeon).", "rev-vdW-DF2 single point on a slab in our DFT code, with a search for lower electronic states, 3 runs (64 to 73 atoms): 122 to 1,002 s each on 16 vCPUs (AMD EPYC, Intel Xeon).", "r²SCAN+rVV10 single point on a slab in our DFT code, with a search for lower electronic states, 2 runs (64 to 73 atoms): 151 to 382 s each on 16 vCPUs (AMD EPYC, Intel Xeon).", "optB88-vdW single point on a slab in our DFT code, with a search for lower electronic states, 2 runs (64 to 73 atoms): 45 to 88 s each on 16 vCPUs (AMD EPYC).", "RPBE single point on a slab in our DFT code, with a search for lower electronic states, 2 runs (64 to 73 atoms): 29 to 48 s each on 16 vCPUs (AMD EPYC).", "searches for saddles and their ends with a learned potential, and not DFT (73 atoms): 20 s on one shared H100.", "rev-vdW-DF2 force constants of an adsorbate by finite differences in our DFT code, 2 runs (73 atoms): 719 to 756 s each on 16 vCPUs (AMD EPYC)."]}